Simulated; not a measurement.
{"formula": "InV0.5P0.5O4", "space_group": "Cmcm", "property": "random alloy", "of": {"alloy": "InV1-xPxO4", "x": 0.5}, "method": {"name": "r²SCAN on a special quasirandom cell of 120 atoms, at 0 K and without the entropy of mixing; the gap is HSE06's without spin–orbit coupling, self-consistent on one k-point, plus what a dense mesh adds in the end members, and with degenerate band edges averaged", "program": "The DFT code, and icet 4.0 for the arrangement"}, "notes": ["In our tests two codes' mixing energies differed by up to 1.3 meV per atom, which here would be 0.03 eV in the interaction parameter.", "The distances are means over each shared site's 4 nearest atoms.", "Our list of phases has no other structure of this formula, so none was compared.", "Coordinates of k are in the reciprocal axes of the conventional cell."], "caution": "Some of these results are doubtful; see the notes after them.", "structure": {"cell": {"a": 5.538, "b": 8.262, "c": 6.734}, "sites": [["In", "4a", 0, 0, 0], [{"V": 0.5, "P": 0.5}, "4c", 0, 0.3565, 0.25], ["O", "8f", 0, 0.2511, 0.0531], ["O", "8g", 0.2519, 0.9709, 0.25]], "relaxed_in": "r²SCAN", "starting_structure": "one between the relaxed InVO4 and InPO4, both begun in the structure of InVO4, which is a measured one from the Crystallography Open Database"}, "values": {"band_gap_eV": 4.63, "band_gap_with_spin_orbit_eV": 4.63, "gap_type": null, "bowing_at_this_x_eV": null, "end_members_gaps_in_this_structure_eV": {"InVO4": 4.71, "InPO4": 4.46}, "mixing_energy_meV_per_atom": 7.8, "interaction_parameter_eV_per_shared_site": 0.188, "formation_energy_eV_per_atom": -2.259, "density_g_per_cm3": 4.74, "volume_Å3_per_atom": 12.84, "volume_above_vegards_law_percent": -0.1, "mean_nearest_neighbour_distances_Å": {"V–O": 1.71, "P–O": 1.55}}, "ground_state": {"method": "r²SCAN", "program": "dft", "energy_above_hull_meV_per_atom": 8}, "notes_on_the_results": {"notes": ["The conduction bottom has only 35% of its weight at zone-boundary point k = (0, 1, 0), unlike an end member's, so the gap counts as neither direct nor indirect. It may be narrower in a larger cell.", "The bowing has no value, since a band edge is unlike the end members'. Taken as they stand, the gaps would give 3.15 eV.", "That figure is of the gap at zone-boundary point k = (0, 1, 0), which is 4.71 eV in InVO4 and 6.12 in InPO4.", "The structure is the supercell's average, in InVO4's symmetry, and the atoms lie up to 0.21 Å from its sites. A learned potential took the relaxation's first steps, and DFT finished it.", "The formation energy is relative to tetragonal In, bcc V, black P (measured enthalpies usually start from red P or else from white P, which lies higher) and O₂ molecules."], "on_the_method": {"known_error": "In our tests on 35 oxides of early transition metals to which it gave over 4 eV, HSE06's gap was always wider than the measured one, mostly an edge of absorption, by 1.0 eV on average."}}, "run_times": {"this_property": ["r²SCAN single point, 7 runs (12 atoms): from 6 s (60 k-points, spin-polarised) to 14 s (80 k-points) on 4 vCPUs, summing to 78 s.", "r²SCAN relaxation, 4 runs (12 atoms): from 7 s (48 k-points, 2 steps) to 13 s (48 k-points, 7 steps) on 4 vCPUs (AMD EPYC), summing to 45 s.", "r²SCAN relaxation (120 atoms, 2×2×2 k-mesh, 5 steps): 3.2 min on 16 vCPUs (Intel Xeon).", "r²SCAN single point with band energies, 6 runs (12 atoms): from 7 s (60 k-points, bands at 10 k-points) to 18 s (60 k-points, bands at 91 k-points) on 4 vCPUs, summing to 62 s.", "r²SCAN single point with band energies (120 atoms, 1 k-point, bands at 4 k-points): 45 s on 16 vCPUs (AMD EPYC).", "The learned potential PET-MAD, first guess at the structure, which DFT may not use (12 atoms): 13 s on 4 vCPUs (AMD EPYC).", "The learned potential PET-MAD, relaxations of the shaken end members, with the choice of their supercell (120 atoms): 66 s on 4 vCPUs (AMD EPYC).", "HSE06 single point with band energies, 4 runs (12 atoms, bands at 4 k-points): from 16 s (45 k-points) to 26 s (10 k-points) on 16 vCPUs (AMD EPYC), summing to 85 s.", "icet and the learned potential PET-MAD, search for a special quasirandom structure, and its relaxation to start DFT from (120 atoms): 71 s on 4 vCPUs (AMD EPYC).", "r²SCAN+SOC single point with band energies, 2 runs (12 atoms, 10 k-points, bands at 4 k-points): 14 to 16 s each on 4 vCPUs (AMD EPYC).", "HSE06 single point with unfolded bands (120 atoms, 1 k-point, bands at 4 k-points): 26 min on 16 vCPUs (AMD EPYC).", "Together these used 8.7 vCPU-hours.", "Its runs, timed or not, include those on its pure end members."]}}